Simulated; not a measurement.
{"formula": "CsBaVF6", "space_group": "Imma", "property": "effective masses", "method": {"name": "r²SCAN+U without spin–orbit coupling or phonons, as the bare bands' conductivity masses, averaged over each edge's carriers at 300 K", "program": "The DFT code and BoltzTraP2 26.3.1"}, "notes": ["A carrier's mass is the harmonic mean over directions.", "The distance to the next band is the least at one k-point, among the states within 0.1 eV of the edge.", "The moments are held in their order, which a real crystal may have lost at 300 K. Another order, even of nearly the same energy, can halve or double a heavy mass.", "Values are capped at 50 mₑ. A heavier mass is only rough, and the interpolation's noise can make it far too light.", "These masses can depend strongly on the U, and with the same U two codes differed by a quarter in one of our tests. Real carriers in such a crystal may hop as small polarons, which are left out.", "Coordinates of k are in the reciprocal axes of the conventional cell.", "The remaining notes are on the crystal's structure and ground state.", "In our tests on five chlorides and bromides, the gap in r²SCAN with a U was up to 1.5 eV too narrow. We have tested no fluoride, whose gap may be several eV too narrow.", "r²SCAN+U can choose the wrong magnetic order, or give one to a crystal that really has none."], "caution": "Some of these results are doubtful; see the notes after them.", "structure": {"cell": {"a": 7.702, "b": 8.46, "c": 10.516}, "sites": [["Cs", "4e", 0, 0.25, 0.5932], ["Ba", "4a", 0, 0, 0], ["V", "4c", 0.25, 0.25, 0.25], ["F", "4e", 0, 0.25, 0.1868], ["F", "4e", 0, 0.25, 0.8711], ["F", "16j", 0.211, 0.0902, 0.3753]], "relaxed_in": "r²SCAN+U (U = 1 eV on V)", "starting_structure": "a calculated one from the Alexandria database"}, "values": {"electron_mass_mₑ": "over 50", "electron_masses_by_direction_mₑ": {"along c": "over 50", "along b": "over 50", "along a": "over 50"}, "electron_density_of_states_mass_mₑ": 28, "effective_density_of_conduction_states_at_300_K_per_cm3": 3.7e+21, "conduction_bottom_at": "zone-boundary point k = (0.5, 0, 0.5)", "distance_to_the_next_conduction_band_of_its_spin_eV": 1.21, "hole_mass_mₑ": 39, "hole_masses_by_direction_mₑ": {"along c": 29, "along a": 45, "along b": 49}, "hole_density_of_states_mass_mₑ": 26, "effective_density_of_valence_states_at_300_K_per_cm3": 3.2e+21, "valence_top_at": "zone-boundary point k = (0.5, 0, 0.5)", "distance_to_the_next_valence_band_of_its_spin_eV": 0.01}, "ground_state": {"method": "r²SCAN+U", "program": "dft", "energy_above_hull_meV_per_atom": 22, "magnetic_order": "antiferromagnetic"}, "notes_on_the_results": {"notes": ["The conduction band comes within 0.02 eV of its bottom at the zone-boundary point k = (0, 0, 1) too.", "Electrons, whose edge lies at the zone-boundary point k = (0.5, 0, 0.5): 260 mₑ along c, 390 along b and 480 along a, with a harmonic mean of 350. Their band comes within 0.02 eV of that edge at the zone-boundary point k = (0, 0, 1), where the gap counts as direct. Their density-of-states mass, with all bands and valleys, is 27.9 mₑ. At the edge's own wavevector, the next band of its spin lies 1.27 eV higher. Among the states within 0.1 eV of the edge, that vertical distance falls to about 1.21 eV.", "The valence band comes within 0.02 eV of its top at the zone-boundary point k = (0, 0, 1) too.", "The gap of these bands, 2.08 eV, is well under HSE06's, 3.83, but HSE06 can overstate the gaps of such compounds, so either may be the nearer."], "on_the_method": {"known_error": "We have no test on magnets or on bands as narrow as its electrons' and holes', whose masses depend strongly on the functional and the U, and whose real carriers often hop as small polarons."}}, "run_times": {"this_property": ["r²SCAN+U single point with band energies, 4 runs (18 atoms, 5×5×5 k-mesh, spin-polarised): from 18 s (bands at 137 k-points) to 65 s (bands at 320 k-points) on 16 vCPUs, summing to 2.2 min.", "BoltzTraP2, band interpolation and Boltzmann transport (18 atoms, 6 bands, 151 irreducible k-points): 4 s on 4 vCPUs (AMD EPYC).", "Together these used 36 vCPU-minutes."]}}